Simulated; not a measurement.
{"material": "P4/mmm CuAu(110) on P2₁/m Ta₂Se₃(10-1)", "family": "joints between two conductors", "design": {"substrate": "Ta2Se3", "film": "CuAu", "fit": 1}, "method": "One abrupt interface between two stoichiometric slabs in vacuum, at 0 K, with the film strained to the substrate. Indices are on the axes of each space group's standard setting. Each crystal was relaxed beforehand in r²SCAN+rVV10 in VASP. The learned potential PET-MAD ranked its faces and endings, and with D3 chose the arrangement, and but for magnetic metals and some other magnets set the film's thinning and inner displacements and each slab's far face, which DFT holds as they are. r²SCAN+rVV10 in our DFT code (PAW, 480 eV, dipole correction) relaxed up to 6 Å on each side of the interface, and the same atoms of each slab alone, for up to three pairs of endings. The values are those of the pair with the highest work of separation less the cost of its two cuts, which is the potential's less what the bare slabs gain in DFT.", "check_against_measurements": {"summary": "The works were compared with published values for 30 pairs. The 6 pairs of solid elements, whose values rest on estimated surface energies, were 0.27 J/m² off (root mean square), but the 24 of a metal on a carbide, nitride or boride, mostly measured as liquid drops and then raised by 28% (the median by which the solid metals' calculated surface energies exceed their liquids' measured surface tensions), were 1.3 J/m² too high on average, and their differences hardly beat predicting none (1.15 against 1.26 J/m²). The work functions of 41 faces, nearly all of elements, were 0.31 eV off, and 0.11 eV too low on average. Works between other compounds, and the distance, are unchecked. About a fifth of the library was added after this comparison: most of its magnets, ordered alloys and semimetals, every crystal of over 24 atoms, and those with Pr, Nd or a noble gas.", "properties": {"work of separation": {"bar": "missed, with an error in a change of 1.18 J/m², against a bar of 0.45 and 1.44 for predicting no change", "least_change_taken_as_resolved": "1.45 J/m²"}, "contact potential": {"bar": "missed, with an error in a change of 0.41 eV, against a bar of 0.30 and 0.82 for predicting no change", "least_change_taken_as_resolved": "0.45 eV"}}}, "warnings": ["Nothing tests how far the two crystals would react in time, or whether this interface could be grown. Other faces, endings or oxygen contents can give very different values."], "caution": "Some of these results are doubtful; see the notes after them.", "substrate": {"formula": "Ta2Se3", "space_group": "P2_1/m", "face": "(10-1)", "cells_in_the_ending": 1, "outer_planes_before_relaxing": "Se₂, Se at 0.5 Å, Ta at 0.8 Å, Ta₂ at 1.8 Å", "on_the_relaxed_bare_face": "each element's outermost atom lies at a depth of 0.0 Å for Se and 1.0 Å for Ta", "bare_work_function_eV": 4.63}, "film": {"formula": "CuAu", "space_group": "P4/mmm", "face": "(110)", "cells_in_the_ending": 1, "outer_planes_before_relaxing": "CuAu, CuAu at 2.0 Å", "on_the_relaxed_bare_face": "each element's outermost atom lies at a depth of 0.0 Å for Au and 0.1 Å for Cu", "note": "The lattice lengths are the unstrained crystal's, and the bare levels the strained film's.", "bare_work_function_eV": 5.1}, "fit": "5 cells of CuAu(110) on 2 of Ta₂Se₃(10-1), with [001] along [010], in 67.7 Å² and 100 atoms; the film is strained by −0.4% and −3.3% in the plane and +2.1% along its normal", "values": {"work_of_separation_J_per_m2": 0.99, "shortest_distance_across_A": 2.55, "contact_potential_eV": 0.47}, "standard_errors": {}, "definitions": {"work_of_separation_J_per_m2": "The energy to part the interface into two relaxed slabs, with the film still strained.", "shortest_distance_across_A": "The shortest distance between an atom of the substrate and one of the film.", "contact_potential_eV": "The film's work function less the substrate's, on the bare faces that join."}, "search": ["the learned potential PET-MAD, with D3's dispersion, relaxed 32 placings, and has a work of separation of 1.10 J/m² for this one", "Ta₂Se₃ ends, before relaxing and in one cell of its face, in Se₂, Se at 0.5 Å, Ta at 0.8 Å, Ta₂ at 1.8 Å", "CuAu ends, before relaxing and in one cell of its face, in CuAu, CuAu at 2.0 Å", "CuAu's (110) is (100) on the fcc-like axes that are often used for it"], "other_endings": [], "bonding": "shortest distance across 2.55 Å (Cu–Se, the film's atom first); contacts within 1.17 times their covalent radii and 0.7 Å of both atoms' shortest: Cu–Se 5.9 per nm² at 2.55–2.71 Å, Au–Se 1.5 per nm² at 2.57 Å, Au–Ta 3.0 per nm² at 3.05–3.16 Å", "structure": {"cell_A": [[3.415, 0.0, 0.0], [0.0, 19.824, 0.0], [0.0, 0.0, 35.84]], "symbols": "Se Se Se Ta Ta Ta Ta Se Se Se Se Se Se Ta Ta Ta Ta Se Se Se Se Se Se Ta Ta Ta Ta Se Se Se Se Se Se Ta Ta Ta Ta Se Se Se Cu Au Cu Au Cu Au Cu Au Cu Au Cu Au Cu Au Cu Au Cu Au Cu Au Cu Au Cu Au Cu Au Cu Au Cu Au Cu Au Cu Au Cu Au Cu Au Cu Au Cu Au Cu Au Cu Au Cu Au Cu Au Cu Au Cu Au Cu Au Cu Au Cu Au", "substrate_atoms": 40, "positions_from_the_learned_potential_A": [[0.86, 9.64, 6.93], [2.57, 6.41, 6.8], [0.86, 3.42, 7.23], [2.57, 1.59, 7.75], [2.56, 8.29, 8.51], [0.86, 5.81, 8.63], [0.86, 2.62, 9.76], [2.57, 0.7, 10.09], [0.86, 7.7, 10.3], [2.57, 4.6, 10.4], [0.83, 2.51, 12.79], [2.59, 9.22, 12.74], [0.86, 6.33, 13.19], [2.56, 4.47, 13.53], [2.51, 1.23, 14.52], [0.89, 8.69, 14.52], [0.87, 5.5, 15.64], [2.56, 3.57, 15.98], [0.77, 0.63, 16.35], [2.59, 7.52, 16.22], [0.86, 19.55, 6.93], [2.57, 16.32, 6.8], [0.86, 13.33, 7.23], [2.57, 11.5, 7.75], [2.56, 18.2, 8.51], [0.86, 15.72, 8.63], [0.86, 12.53, 9.76], [2.57, 10.61, 10.09], [0.86, 17.61, 10.3], [2.57, 14.52, 10.4], [0.88, 12.42, 12.68], [2.54, 19.17, 12.83], [0.87, 16.27, 13.16], [2.58, 14.38, 13.43], [2.59, 11.14, 14.38], [0.82, 18.59, 14.6], [0.87, 15.32, 15.56], [2.58, 13.41, 15.84], [0.89, 10.57, 16.18], [2.57, 17.28, 16.23], [3.02, 6.34, 28.93], [1.31, 8.32, 29.04], [3.02, 8.32, 26.96], [1.31, 6.34, 26.9], [3.02, 6.34, 24.84], [1.31, 8.32, 24.84], [3.01, 8.33, 22.75], [1.31, 6.35, 22.74], [3.0, 6.35, 20.61], [1.27, 8.31, 20.65], [2.96, 8.27, 18.61], [1.23, 6.24, 18.51], [3.02, 2.37, 28.93], [1.31, 4.36, 29.04], [3.02, 4.36, 26.96], [1.31, 2.38, 26.9], [3.02, 2.38, 24.84], [1.31, 4.36, 24.84], [3.02, 4.38, 22.74], [1.32, 2.4, 22.78], [3.03, 2.4, 20.73], [1.31, 4.39, 20.66], [3.0, 4.32, 18.42], [1.34, 2.38, 18.72], [3.02, 18.23, 28.93], [1.31, 0.39, 29.04], [3.02, 0.39, 26.96], [1.31, 18.23, 26.9], [3.02, 18.24, 24.84], [1.31, 0.39, 24.84], [3.03, 0.4, 22.81], [1.32, 18.21, 22.79], [3.05, 18.21, 20.74], [1.34, 0.4, 20.78], [3.07, 0.42, 18.72], [1.36, 18.28, 18.75], [3.02, 14.27, 28.93], [1.31, 16.25, 29.04], [3.02, 16.25, 26.96], [1.31, 14.27, 26.9], [3.02, 14.27, 24.84], [1.31, 16.25, 24.84], [3.02, 16.24, 22.74], [1.31, 14.27, 22.74], [3.01, 14.27, 20.54], [1.31, 16.21, 20.66], [3.01, 16.27, 18.51], [1.24, 14.33, 18.4], [3.02, 10.3, 28.93], [1.31, 12.29, 29.04], [3.02, 12.29, 26.96], [1.31, 10.3, 26.9], [3.02, 10.31, 24.84], [1.31, 12.29, 24.84], [3.01, 12.29, 22.77], [1.3, 10.3, 22.77], [2.98, 10.31, 20.7], [1.29, 12.32, 20.7], [2.98, 12.35, 18.71], [1.27, 10.32, 18.68]], "relaxed_positions_A": [[0.86, 9.64, 6.93], [2.57, 6.41, 6.8], [0.86, 3.42, 7.23], [2.57, 1.59, 7.75], [2.56, 8.29, 8.51], [0.86, 5.81, 8.63], [0.86, 2.62, 9.76], [2.57, 0.7, 10.09], [0.86, 7.7, 10.3], [2.57, 4.6, 10.4], [0.85, 2.51, 12.81], [2.61, 9.23, 12.76], [0.87, 6.3, 13.18], [2.57, 4.45, 13.59], [2.54, 1.25, 14.55], [0.91, 8.65, 14.55], [0.9, 5.49, 15.64], [2.59, 3.6, 16.07], [0.8, 0.62, 16.38], [2.62, 7.49, 16.25], [0.86, 19.55, 6.93], [2.57, 16.32, 6.8], [0.86, 13.33, 7.23], [2.57, 11.5, 7.75], [2.56, 18.2, 8.51], [0.86, 15.72, 8.63], [0.86, 12.53, 9.76], [2.57, 10.61, 10.09], [0.86, 17.61, 10.3], [2.57, 14.52, 10.4], [0.89, 12.42, 12.68], [2.56, 19.18, 12.87], [0.88, 16.25, 13.14], [2.59, 14.37, 13.45], [2.61, 11.16, 14.4], [0.85, 18.55, 14.66], [0.88, 15.3, 15.54], [2.61, 13.42, 15.9], [0.91, 10.54, 16.2], [2.59, 17.23, 16.27], [2.99, 6.34, 29.03], [1.28, 8.32, 29.13], [2.99, 8.33, 27.05], [1.28, 6.34, 26.99], [2.99, 6.35, 24.93], [1.28, 8.33, 24.94], [2.98, 8.33, 22.82], [1.27, 6.36, 22.82], [2.97, 6.36, 20.72], [1.25, 8.31, 20.71], [2.93, 8.28, 18.66], [1.21, 6.25, 18.59], [2.99, 2.38, 29.03], [1.28, 4.36, 29.13], [2.99, 4.36, 27.05], [1.28, 2.38, 26.99], [2.99, 2.38, 24.93], [1.28, 4.36, 24.94], [2.99, 4.38, 22.82], [1.29, 2.41, 22.87], [3.0, 2.4, 20.81], [1.27, 4.39, 20.75], [2.97, 4.31, 18.57], [1.3, 2.37, 18.79], [2.99, 18.24, 29.03], [1.28, 0.39, 29.13], [2.99, 0.4, 27.05], [1.28, 18.24, 26.99], [2.99, 18.24, 24.93], [1.28, 0.4, 24.94], [3.01, 0.4, 22.89], [1.29, 18.22, 22.87], [3.02, 18.23, 20.81], [1.32, 0.4, 20.86], [3.04, 0.42, 18.82], [1.33, 18.28, 18.8], [2.99, 14.27, 29.03], [1.28, 16.25, 29.13], [2.99, 16.26, 27.05], [1.28, 14.27, 26.99], [2.99, 14.28, 24.93], [1.28, 16.26, 24.94], [2.99, 16.25, 22.81], [1.28, 14.28, 22.83], [2.99, 14.28, 20.68], [1.28, 16.23, 20.75], [2.99, 16.3, 18.61], [1.24, 14.35, 18.54], [2.99, 10.31, 29.03], [1.28, 12.29, 29.13], [2.99, 12.29, 27.05], [1.28, 10.31, 26.99], [2.99, 10.31, 24.93], [1.28, 12.29, 24.94], [2.98, 12.29, 22.86], [1.27, 10.3, 22.84], [2.96, 10.31, 20.78], [1.27, 12.33, 20.79], [2.96, 12.38, 18.78], [1.23, 10.35, 18.75]], "largest_force_eV_per_A": 0.042}, "notes_on_the_results": {"warnings": ["The calculated cell of CuAu differs in shape from its measured one by over 5%, so the fit and the strains may not be the real crystal's."]}, "run_times": ["structure search with the learned potential PET-MAD and D3 (100 atoms): 118 s on 16 vCPUs (AMD EPYC).", "r²SCAN+rVV10 relaxation of a slab in our DFT code, 3 runs (40 to 100 atoms): 96 to 863 s each on 16 vCPUs (AMD EPYC, Intel Xeon).", "r²SCAN+rVV10 single point of a slab in our DFT code, 3 runs (40 to 100 atoms): 32 to 316 s each on 16 vCPUs (AMD EPYC, Intel Xeon)."]}